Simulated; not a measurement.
{"formula": "BiPtSbO6", "space_group": "P-31c", "property": "quasiparticle band gap", "method": {"name": "G₀W₀ from r²SCAN, without phonons or spin–orbit coupling, but for the values that name the coupling", "program": "dft", "known_error": "In our tests on nine simple compounds of Tl, Pb or Bi, G₀W₀ from r²SCAN was 0.3 eV too wide on average with spin–orbit coupling."}, "notes": ["For the gap with spin–orbit coupling, each band edge is moved as the coupling moves it in r²SCAN.", "Excitons absorb light below this gap: by some tens of meV in a covalent semiconductor, by up to several tenths of an eV in an oxide, and by 1 to 4 eV where molecular ions or separate groups, such as NO₂⁻ or VO₄³⁻, hold them.", "The DFT code gives the quasiparticle levels, and our own scripts extrapolate them in plane waves and k-points and interpolate them onto a denser mesh of k-points.", "Coordinates of k are in the reciprocal axes of the conventional cell."], "structure": {"cell": {"a": 5.282, "c": 9.945}, "sites": [["Bi", "2b", 0, 0, 0], ["Pt", "2c", "1/3", "2/3", 0.25], ["Sb", "2d", "2/3", "1/3", 0.25], ["O", "12i", 0.0019, 0.3643, 0.6407]], "relaxed_in": "r²SCAN", "starting_structure": "a calculated one from the Alexandria database"}, "values": {"band_gap_eV": 3.01, "gap_type": "indirect", "valence_top_at": "near k = (0.65, −0.32, 0.19)", "conduction_bottom_at": "M", "least_direct_gap_eV": 3.14, "least_direct_gap_at": "M", "numerical_error_eV": 0.1, "quasiparticle_weight_at_valence_top": 0.77, "quasiparticle_weight_at_conduction_bottom": 0.79, "gap_between_the_same_states_in_r²SCAN_eV": 1.82, "gap_between_the_same_states_with_bare_exchange_eV": 9.9, "band_gap_with_spin_orbit_eV": 2.85, "gap_type_with_spin_orbit": "indirect, but nearly direct", "least_direct_gap_with_spin_orbit_eV": 2.9}, "ground_state": {"method": "r²SCAN", "program": "dft", "energy_above_hull_meV_per_atom": 7, "band_gap_eV": 1.82, "band_gap_with_spin_orbit_eV": 1.65, "magnetic_order": "none"}, "notes_on_the_results": {"notes": ["On 32 k-points, with the screening and the empty bands cut off at 100 eV, G₀W₀'s gap is an unconverged 2.74 eV. Extrapolating the mesh, from 12 and 32 points, changes that by 0.00 eV. Extrapolating the basis, by runs with harder PAW files and cutoffs of up to 260 eV on a coarser mesh, and by a remainder that is fitted to higher cutoffs in small cells, changes it by +0.28 eV. An edge lies between the mesh's points, where the correction is interpolated. The numerical error is about ±0.10 eV, mostly from interpolating between the mesh's k-points."]}, "run_times": {"this_property": ["G₀W₀@r²SCAN quasiparticle energies with their ground state, 4 runs (18 atoms): from 11 s (4 k-points, 630 bands, 100 eV screening cutoff) to 29 s (4 k-points, 1,254 bands, 165 eV screening cutoff) on 4 vCPUs (AMD EPYC), summing to 75 s.", "G₀W₀@r²SCAN quasiparticle energies with their ground state, 2 runs (18 atoms): 19 s (32 k-points, 630 bands, 100 eV screening cutoff) and 30 s (4 k-points, 2,385 bands, 260 eV screening cutoff) on 16 vCPUs (AMD EPYC).", "r²SCAN single point with band energies, 2 runs (18 atoms, 48 k-points): 8 s (bands at 4 k-points) and 9 s (bands at 2 k-points) on 4 vCPUs (AMD EPYC).", "r²SCAN+SOC single point with band energies (18 atoms, 48 k-points, with a search for the band edges over many further k-points): 12 s on 16 vCPUs (AMD EPYC).", "Together these used 22 vCPU-minutes."]}}